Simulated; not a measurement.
{"formula": "InBr3", "space_group": "C2/m", "property": "the cohesive energy, and the share of it that comes from correlation", "method": {"name": "AFQMC on cohesion, starting from the crystal as relaxed in r²SCAN+rVV10", "program": "Our DFT code; VASP 6.6.1", "as_run": ["Our DFT code calculated the energy by auxiliary-field quantum Monte Carlo (AFQMC) for the structure that r²SCAN+rVV10 relaxed, in a supercell of 8 atoms at one k-point, with a basis made from PBEsol's orbitals. VASP carried it to the infinite crystal by the random-phase approximation (RPA) on Hartree–Fock orbitals."], "by_quantity": ["cohesive energy: AFQMC"], "in_general": "Auxiliary-field quantum Monte Carlo (AFQMC), without a constraint, in a supercell of up to 168 electrons, carried to the infinite crystal by Hartree–Fock and the random-phase approximation (RPA). It leaves out vibrations and spin–orbit coupling. Our DFT code does the random walk, with harder atomic datasets than a ground state's, at their own cutoff. VASP gives Hartree–Fock and the RPA. Our own scripts choose the supercells, extrapolate in the basis and the k-mesh, and add the parts.", "caveats": ["The error is judged from tests against measurements, the walk's noise and the supercell's shape."]}, "notes": ["Our DFT code calculated the energy by auxiliary-field quantum Monte Carlo (AFQMC) for the structure that r²SCAN+rVV10 relaxed, in a supercell of 8 atoms at one k-point, with a basis made from PBEsol's orbitals. VASP carried it to the infinite crystal by the random-phase approximation (RPA) on Hartree–Fock orbitals."], "caution": "Some of these results are doubtful; see the notes after them.", "structure": {"cell": {"a": 6.729, "b": 11.648, "c": 6.683, "beta": 109.16}, "sites": [["In", "4g", 0, 0.1665, 0], ["Br", "4i", 0.2321, 0, 0.2477], ["Br", "8j", 0.2474, 0.173, 0.7556]], "relaxed_in": "r²SCAN+rVV10", "starting_structure": "a measured one from the Crystallography Open Database"}, "values": {"cohesive_energy_by_AFQMC_in_eV_per_atom": 2.73, "correction_by_AFQMC_to_the_cohesive_energy_in_eV_per_atom": -0.05, "share_of_the_cohesive_energy_that_comes_from_correlation_in_%": 41}, "notes_on_the_results": {"notes": ["Cohesive energy by AFQMC: 2.73 ± 0.11 eV per atom, from free atoms that are calculated in the same way, without zero-point motion.", "r²SCAN+rVV10 itself gives 2.78 eV per atom, so the correction by AFQMC is −0.05 ± 0.11.", "That correction is no more than its error, so it doesn't settle whether the two methods disagree.", "On the same structure, Hartree–Fock gives 1.62 eV per atom, and with the RPA's correlation on its orbitals it gives 2.41. The walk adds 0.32 to that, since at a complete basis the RPA overstates the free atoms' correlation more than the crystal's. So correlation gives 41 ± 2% of the cohesive energy.", "All of these leave out spin–orbit coupling, which lowers a free atom of Br or In. That would make a measured cohesive energy lower by up to about 0.16 eV per atom, which the error doesn't include.", "The error is judged from tests against measurements, the walk's noise and the supercell's shape. Much of it cancels between two forms of one formula, whose corrections have differed by about 0.02 eV per atom in our runs. The walk had 221 orbitals, and was carried to a complete basis by walking with more for each electron in the same cell. The last part of that way is by a rule that we fitted on smaller crystals and free atoms. It adds 0.56 eV per atom to the walk's correction of the crystal's energy by the RPA, which the free atoms' calculated part largely cancels."], "on_the_method": {"uncertainty_of_the_calculation": {"cohesive energy": "0.11 eV per atom"}}}, "run_times": {"this_calculation": ["Our DFT code, PBEsol ground state (8 atoms, 18 k-points): 4 s on 4 vCPUs (AMD EPYC).", "Our DFT code, free-projection AFQMC energy with its PBEsol orbitals, 2 runs (8 atoms, 1 k-point, 68 correlated electrons): 23 min (221 orbitals, statistical error of 0.8 meV per atom) and 36 min (408 orbitals, statistical error of 0.9 meV per atom) on 32 vCPUs."]}}